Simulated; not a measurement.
{"formula": "Ca2MnRh3", "space_group": "R-3m", "property": "relaxed structure and formation energy", "method": {"name": "r²SCAN", "program": "dft", "known_error": "On magnetic metals in our tests, it missed measured formation enthalpies by 0.08 eV per atom and volumes by 2% on average. Its competing phases and elements may have used any of our builds. Put on one zero, their energies agreed within 0.13 meV per atom in nine of ten, but about one magnetic run in fifty ended in another state."}, "notes": ["A learned potential took the relaxation's first steps, and DFT finished it. No distortion of lower symmetry was looked for, except any that an order of spins or orbitals brings, so the crystal may be unstable against one.", "The hull is built from a list of measured and predicted phases of these elements, in the same method. Most of those were relaxed by a learned potential and then loosely by DFT, which in a few left the potential's cell as it was.", "In our tests the cohesive energies of 22 transition metals missed by 0.4 eV per atom on average, and a compound carries its elements' errors in proportion.", "The states at the Fermi level are averaged over about 0.1 eV.", "The formation energy is relative to fcc Ca, antiferromagnetic δ-Mn (lower in r²SCAN than its usual form) and fcc Rh.", "Our list of phases has no other structure of this formula, so none was compared.", "r²SCAN can give a metal moments that are too large, or that the real one lacks, and can choose the wrong order."], "values": {"formation_energy_eV_per_atom": -0.449, "energy_above_hull_meV_per_atom": 0, "cohesive_energy_eV_per_atom": 4.4, "band_gap_eV": 0.0, "states_at_fermi_level_per_eV_per_atom": 0.46, "unenhanced_sommerfeld_coefficient_mJ_per_K2_per_mol_of_atoms": 1.07, "density_g_per_cm3": 6.87, "volume_Å3_per_atom": 17.89, "magnetic_order": "antiferromagnetic", "kind_of_order_is_decided_in_this_method": true, "net_moment_μB_per_formula_unit": 0.0, "dimensions_of_bonding": 3, "is_polar": false, "nearest_neighbours_Å": {"Mn–Rh": 2.6, "Ca–Rh": 3.02}, "neighbours": {"Ca": "9 Rh (3 at 3.02 and 6 at 3.15 Å), 4 Ca (1 at 3.08 and 3 at 3.33 Å) and 3 Mn at 3.21 Å", "Mn": "6 Rh at 2.60 Å and 6 Ca at 3.21 Å [icosahedron]", "Rh": "2 Mn at 2.60 Å, 4 Rh at 2.75 Å and 6 Ca (2 at 3.02 and 4 at 3.15 Å) [icosahedron]"}, "lowest_mixture_of_other_formulas": [{"formula": "Ca2MnRh2", "space_group": "Immm", "share_of_atoms": 0.556, "formation_energy_eV_per_atom": -0.407, "structure_is_from": "Alexandria"}, {"formula": "CaRh2", "space_group": "P6_3/mmc", "share_of_atoms": 0.333, "formation_energy_eV_per_atom": -0.448, "structure_is_by_analogy": true}, {"formula": "MnRh", "space_group": "Pm-3m", "share_of_atoms": 0.111, "formation_energy_eV_per_atom": -0.42, "structure_is_from": "the Materials Project"}], "energy_above_that_mixture_meV_per_atom": -27}, "structure": {"cell": {"a": 5.493, "c": 12.325}, "sites": [["Ca", "6c", 0, 0, 0.3749], ["Mn", "3a", 0, 0, 0], ["Rh", "9d", 0.5, 0, 0.5]], "relaxed_in": "r²SCAN", "before_relaxation": {"source": "a guess, made by putting other elements into another crystal's structure, and relaxing or resizing it with learned potentials", "space_group": "R-3m", "cell": {"a": 5.494, "c": 12.473}, "sites": [["Ca", "6c", 0, 0, 0.3759], ["Mn", "3a", 0, 0, 0], ["Rh", "9d", 0.5, 0, 0.5]]}}, "notes_on_the_results": {"notes": ["The relaxed crystal is itself among the listed phases, one built by analogy with a form of Ca₂Rh₃Cu."]}, "run_times": {"relaxation_and_ground_state": ["The learned potential PET-OMat, first guess at the structure, which DFT may not use (6 atoms): 8 s on 4 vCPUs (AMD EPYC).", "r²SCAN single point, 6 runs (spin-polarised): from 8 s (6 atoms, 108 k-points) to 22 s (6 atoms, 1,024 k-points) on 4 vCPUs (AMD EPYC), summing to 80 s.", "r²SCAN single point, 5 runs (12 atoms, spin-polarised): from 11 s (216 k-points, light settings) to 29 s (420 k-points) on 16 vCPUs (AMD EPYC), summing to 79 s.", "r²SCAN relaxation, 2 runs (spin-polarised): 9 s (6 atoms, 7×7×7 k-mesh, 5 steps) and 43 s (12 atoms, 420 k-points, 4 steps) on 16 vCPUs (AMD EPYC).", "r²SCAN single point with band energies (12 atoms, 420 k-points, bands at 309 k-points, spin-polarised): 49 s on 16 vCPUs (AMD EPYC).", "Together these used 54 vCPU-minutes."]}}